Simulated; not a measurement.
{"formula": "Hf3Mo3As2P", "space_group": "P-62m", "property": "optical response and colour of a metal", "method": {"name": "r²SCAN", "program": "dft", "known_error": "In our tests on 21 metals, its reflectance near 633 nm missed the measured one by 4 percentage points in the median, but by 19 to 28 in copper, TiN and AuAl₂, and in an earlier test by 38 in VN."}, "notes": ["The spectrum is that of independent particles, without local fields or spin–orbit coupling. The free electrons' damping isn't calculated, but taken as 0.1 eV. The transitions between bands are smeared by 0.1 eV, and their lifetimes, which would smooth peaks and dips, are left out.", "A reflectance is a flat surface's at normal incidence, and the colour is that of its mirror reflection in daylight. They and ε are means over polarisations. The film is free-standing and has that mean ε, and the sunlight is AM1.5G. The sphere is far smaller than the wavelength, and a value for a range is a mean over photon energy. The dip is the lowest clear local minimum from 390 to 750 nm, and its place is only rough.", "The lowest plasmon is taken as the first energy at which ε₁ rises through zero with an ε₂ under 2, or under 5 if that zero is sharp. The strongest peak of energy loss can lie far higher. Over 8 eV ε₁ often grazes zero, so the plasmon can be many eV wide, and another zero could have counted. Its energy hasn't been tested against measurement."], "structure": {"cell": {"a": 7.037, "c": 3.427}, "sites": [["Hf", "3f", 0.3952, 0, 0], ["Mo", "3g", 0.7513, 0, 0.5], ["As", "2d", "1/3", "2/3", 0.5], ["P", "1a", 0, 0, 0]], "relaxed_in": "r²SCAN", "starting_structure": "a calculated one from the Open Quantum Materials Database"}, "values": {"unscreened_plasma_energy_of_free_electrons_eV": 2.52, "least_unscreened_plasma_energy_over_polarisations_eV": 1.93, "polarisation_of_plasmon_and_onset": "along c", "lowest_plasmon_eV": 21.19, "interband_onset_eV": null, "reflectance_percent": {"450 nm": 51, "550 nm": 50, "633 nm": 50, "650 nm": 50}, "permittivity_at_633_nm": {"ε1": 19, "ε2": 20}, "dip_in_reflectance": {"wavelength_nm": 430, "reflectance_percent": 50}, "interband_ε2": {"0.5 eV": 31, "0.75 eV": 24, "1 eV": 22, "1.25 eV": 14, "1.5 eV": 14, "2 eV": 20, "3 eV": 23, "5 eV": 11}, "colour_CIELAB": {"L*": 76, "a*": -2, "b*": -2, "C*": 3}, "sunlight_absorbed_by_an_opaque_piece_percent": 50, "daylight_through_a_10_nm_film_percent": 18, "width_of_hyperbolic_range_eV": 0.0, "absorption_of_a_small_sphere_in_water_um2_per_um3": {"400 to 700 nm": 6.9, "700 to 1350 nm": 3.9}, "mean_interband_ε2_from_800_to_2500_nm": 20}, "ground_state": {"method": "r²SCAN", "program": "dft", "energy_above_hull_meV_per_atom": 0, "magnetic_order": "none"}, "notes_on_the_results": {"notes": ["The free electrons' plasma energy is 2.52 eV (1.9 across c and 3.4 along c). The plasmon is given for light polarised along c, where the crystal conducts best. That polarisation's ε₁ first rises through zero at 0.75 eV, but with an ε₂ of 19 that is too damped to count as a plasmon. The lowest zero that is sharp, or has little loss, is the plasmon at 21.19 eV.", "Up to 8 eV, the mean ε₂ of the transitions between bands has local peaks of 31 at 2.5 eV, 28 at 3.3 eV and 10 at 6.1 eV. For light polarised along c, the ε₂ of the transitions between bands is already over 1 at 0.3 eV, the lowest energy that is looked at, so no onset is given. A clear window, in which it stays under 1 just above the plasmon, is looked for only where the plasmon lies under 5 eV.", "Between 0.5 and 5 eV, a small sphere of it in water absorbs with its most prominent peak at 1.24 eV, where its cross-section for each volume is 4.5 μm² per μm³ and ε is 3.9 + 17i for the polarisation that absorbs most. By 5 eV that cross-section has risen further, to 48. The sphere's plasmon needs ε₁ near −3.5 and a small ε₂.", "From 5.52 eV to 6.18 eV, ε₁ is negative for one polarisation and positive for another, and that is the widest of several such stretches. But to count as hyperbolic it has to be larger in size than ε₂ in both, and no such range is 0.05 eV wide. Within that stretch it comes nearest at 6.05 eV, where ε is 1.7 + 11i across c and −1.3 + 8.8i along c."]}, "run_times": {"this_property": ["r²SCAN single point with independent-particle optics (9 atoms, 468 k-points, 153 bands, k·p interpolation between the k-points): 1.7 min on 4 vCPUs (AMD EPYC)."]}}